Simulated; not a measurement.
{"formula": "Ti3AuO", "space_group": "Cmcm", "property": "optical response and colour of a metal", "method": {"name": "r²SCAN", "program": "dft", "known_error": "In our tests on 21 metals, its reflectance near 633 nm missed the measured one by 4 percentage points in the median, but by 19 to 28 in copper, TiN and AuAl₂, and in an earlier test by 38 in VN."}, "notes": ["The spectrum is that of independent particles, without local fields or spin–orbit coupling. The free electrons' damping isn't calculated, but taken as 0.1 eV. The transitions between bands are smeared by 0.1 eV, and their lifetimes, which would smooth peaks and dips, are left out.", "A reflectance is a flat surface's at normal incidence, and the colour is that of its mirror reflection in daylight. They and ε are means over polarisations. The film is free-standing and has that mean ε, and the sunlight is AM1.5G. The sphere is far smaller than the wavelength, and a value for a range is a mean over photon energy.", "r²SCAN puts the filled d bands of Au too high, so any transitions from them begin too low, in a true metal by some tenths of an eV.", "The lowest plasmon is taken as the first energy at which ε₁ rises through zero with an ε₂ under 2, or under 5 if that zero is sharp. The strongest peak of energy loss can lie far higher. Over 8 eV ε₁ often grazes zero, so the plasmon can be many eV wide, and another zero could have counted. Its energy hasn't been tested against measurement."], "values": {"unscreened_plasma_energy_of_free_electrons_eV": 2.54, "least_unscreened_plasma_energy_over_polarisations_eV": 1.68, "polarisation_of_plasmon_and_onset": "along a", "lowest_plasmon_eV": 14.19, "interband_onset_eV": null, "reflectance_percent": {"450 nm": 54, "550 nm": 55, "633 nm": 59, "650 nm": 59}, "permittivity_at_633_nm": {"ε1": -1.7, "ε2": 26}, "interband_ε2": {"0.5 eV": 70, "0.75 eV": 49, "1 eV": 37, "1.25 eV": 31, "1.5 eV": 31, "2 eV": 25, "3 eV": 13, "5 eV": 5.6}, "plasmonic_quality_−ε1/ε2_at_633_nm": 0.07, "colour_CIELAB": {"L*": 80, "a*": 1, "b*": 2, "C*": 3}, "sunlight_absorbed_by_an_opaque_piece_percent": 42, "daylight_through_a_10_nm_film_percent": 21, "width_of_hyperbolic_range_eV": 0.0, "absorption_of_a_small_sphere_in_water_um2_per_um3": {"400 to 700 nm": 15, "700 to 1350 nm": 4.2}, "mean_interband_ε2_from_800_to_2500_nm": 41}, "structure": {"cell": {"a": 3.127, "b": 10.729, "c": 8.395}, "sites": [["Ti", "4c", 0, 0.0363, 0.25], ["Ti", "8f", 0, 0.3768, 0.0431], ["Au", "4c", 0, 0.7487, 0.25], ["O", "4a", 0, 0, 0]], "relaxed_in": "r²SCAN", "starting_structure": "a calculated one from the Open Quantum Materials Database"}, "ground_state": {"method": "r²SCAN", "program": "dft", "energy_above_hull_meV_per_atom": 40, "magnetic_order": "none"}, "notes_on_the_results": {"notes": ["The free electrons' plasma energy is 2.54 eV (3.4 along a, 1.7 along b and 2.2 along c). The plasmon is given for light polarised along a, where the crystal conducts best. That polarisation's ε₁ first rises through zero at 4.93 eV, but with an ε₂ of 5.5 that is too damped to count as a plasmon. The lowest zero that is sharp, or has little loss, is the plasmon at 14.19 eV.", "For light polarised along a, the ε₂ of the transitions between bands is already over 1 at 0.3 eV, the lowest energy that is looked at, so no onset is given. A clear window, in which it stays under 1 just above the plasmon, is looked for only where the plasmon lies under 5 eV.", "At 633 nm, depending on the polarisation, it reflects 56% along a, 61% along b and 60% along c, a contrast of 5 points.", "Between 0.5 and 5 eV, a small sphere of it in water absorbs with its most prominent peak at 4.76 eV, where its cross-section for each volume is 81 μm² per μm³ and ε is −2.4 + 5.6i for the polarisation that absorbs most. The sphere's plasmon needs ε₁ near −3.5 and a small ε₂.", "From 0.3 eV, the lowest energy that is looked at, to 1.88 eV, ε₁ is negative for one polarisation and positive for another, and that is the widest of several such stretches. But to count as hyperbolic it has to be larger in size than ε₂ in both, and no such range is 0.05 eV wide. Within that stretch it comes nearest at 0.30 eV, where ε is −29 + 118i along a, 62 + 75i along b and 14 + 91i along c.", "The remaining notes are on the crystal's structure and ground state.", "The crystal lies 40 meV per atom above another structure of this formula, one from OQMD in space group Pm-3m."]}, "run_times": {"this_property": ["r²SCAN single point with independent-particle optics (10 atoms, 432 k-points, 216-point k-mesh for the optics, 138 bands, k·p interpolation between the k-points): 63 s on 4 vCPUs (AMD EPYC)."]}}